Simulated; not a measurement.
{"formula": "PaHTeBr", "space_group": "R3m", "property": "relaxed structure and formation energy", "method": {"name": "r²SCAN+rVV10", "program": "dft", "known_error": "On compounds of Pa to Cm in our tests, with or without rVV10, it missed over 50 measured formation enthalpies by 0.07 to 0.08 eV per atom and 147 volumes by 2.2% on average. Its competing phases and elements may have used any of our builds. Put on one zero, their energies agreed within 0.13 meV per atom in nine of ten, but about one magnetic run in fifty ended in another state."}, "notes": ["A learned potential took the relaxation's first steps, and DFT finished it. No distortion of lower symmetry was looked for, except any that an order of spins or orbitals brings, so the crystal may be unstable against one.", "The hull is built from a list of measured and predicted phases of these elements, in the same method. Most of those were relaxed by a learned potential and then loosely by DFT, which in a few left the potential's cell as it was.", "In our tests the cohesive energies of Th to Cm missed by up to 1 eV per atom.", "The formation energy leaves out zero-point energy, which matters with so much hydrogen.", "Our list of phases has no other structure of this formula, so none was compared.", "Few compounds of Pa have been made, so a missing competing phase is likelier than usual.", "A partly filled 5f shell has several states in r²SCAN, and a calculation can end in one that is up to 0.1 eV per atom above the lowest, with another gap and another ranking of the magnetic orders. In our tests, r²SCAN's volumes for metals with moments on uranium, plutonium or americium ran from 6% too small to 15% too large.", "Protactinium has no stable isotope, so this crystal is radioactive.", "DFT can miss strong correlation in the 5f bands of protactinium, so the real states at the Fermi level may be quite different.", "r²SCAN+rVV10 can give a metal moments that are too large, or that the real one lacks, and can choose the wrong order."], "caution": "Some of these results are doubtful; see the notes after them.", "structure": {"cell": {"a": 3.993, "c": 21.622}, "sites": [["Pa", "3a", 0, 0, 0], ["H", "3a", 0, 0, 0.3302], ["Te", "3a", 0, 0, 0.7595], ["Br", "3a", 0, 0, 0.5762]], "relaxed_in": "r²SCAN+rVV10", "before_relaxation": {"source": "a calculated one from the Alexandria database", "space_group": "R3m", "cell": {"a": 3.998, "c": 22.763}, "sites": [["Pa", "3a", 0, 0, 0], ["H", "3a", 0, 0, 0.3313], ["Te", "3a", 0, 0, 0.7552], ["Br", "3a", 0, 0, 0.5804]]}}, "values": {"formation_energy_eV_per_atom": -1.11, "energy_above_hull_meV_per_atom": 4, "cohesive_energy_eV_per_atom": 4.41, "band_gap_eV": 0.0, "states_at_fermi_level_per_eV_per_atom": null, "unenhanced_sommerfeld_coefficient_mJ_per_K2_per_mol_of_atoms": null, "density_g_per_cm3": 7.33, "volume_Å3_per_atom": 24.88, "magnetic_order": "ferromagnetic", "kind_of_order_is_decided_in_this_method": false, "net_moment_μB_per_formula_unit": 1.0, "formation_energy_with_spin_orbit_eV_per_atom": -1.113, "band_gap_with_spin_orbit_eV": 0.0, "states_at_fermi_level_with_spin_orbit_per_eV_per_atom": null, "dimensions_of_bonding": 2, "is_polar": true, "nearest_neighbours_Å": {"Pa–H": 2.31, "H–Br": 2.98, "Pa–Te": 3.06}, "neighbours": {"Pa": "3 H at 2.31 Å, 3 Br at 3.02 Å and 3 Te at 3.06 Å", "H": "3 Pa at 2.31 Å", "Te": "3 Pa at 3.06 Å", "Br": "3 H at 2.98 Å and 3 Pa at 3.02 Å"}, "shortest_distances_of_other_pairs_Å": {"Pa–Pa": 3.99}, "lowest_mixture_of_other_formulas": [{"formula": "PaH2Te", "space_group": "Pmmn", "share_of_atoms": 0.375, "formation_energy_eV_per_atom": -0.768, "structure_is_by_analogy": true}, {"formula": "PaBr4", "space_group": "I4_1/a", "share_of_atoms": 0.312, "formation_energy_eV_per_atom": -1.688, "structure_is_by_analogy": true}, {"formula": "Pa2HTe3", "space_group": "Pnma", "share_of_atoms": 0.188, "formation_energy_eV_per_atom": -0.983, "structure_is_from": "Alexandria"}, {"formula": "PaHTe2", "space_group": "R3m", "share_of_atoms": 0.125, "formation_energy_eV_per_atom": -0.92, "structure_is_from": "OQMD"}], "energy_above_that_mixture_meV_per_atom": 4}, "notes_on_the_results": {"notes": ["The values with spin–orbit coupling rest on a further run, with no atom moved and the spins started along c. All the others leave it out. With Pa to Cm we haven't tested the coupling's effect on the formation energy against measurement, and it can differ much between functionals and between programs. The states vary steeply with energy near the Fermi level, so their average can be far from the density at that level itself.", "Through its 3 H, 3 Te and 3 Br, Pa shares faces with 6 Pa.", "The strongest bonds, judged by their lengths, form layers, and the shortest contact between those is Te–Br at 3.98 Å.", "The formation energy is relative to tetragonal Pa, H₂ molecules, trigonal Te and solid Br₂.", "The PaBr₄ in the mixture lies 4 meV per atom below a measured form, which is in space group I4_1/amd (COD 1527192).", "The moments on protactinium are the spins alone, without the orbital moment, which opposes the spin and is usually as large or larger. The real moments on protactinium, and their order, may be quite different, and in many such metals they vanish.", "The magnetic order is undecided, since the lowest states are too close to rank with confidence.", "No value is given for the states at the Fermi level or the Sommerfeld coefficient, since the states vary too steeply with energy there for an average to describe them."]}, "run_times": {"relaxation_and_ground_state": ["The learned potential PET-MAD, first guess at the structure, which DFT may not use (4 atoms): 13 s on 4 vCPUs (AMD EPYC).", "r²SCAN+rVV10 single point, 11 runs: from 7 s (4 atoms, 392 k-points, light settings) to 22 s (8 atoms, 100 k-points, spin-polarised, light settings) on 4 vCPUs (Intel Xeon), summing to 2.5 min.", "r²SCAN+rVV10 single point, 4 runs (spin-polarised, light settings): from 5 s (8 atoms, 196 k-points) to 25 s (16 atoms, 108 k-points) on 16 vCPUs, summing to 58 s.", "r²SCAN+rVV10 relaxation, 6 runs (spin-polarised): from 19 s (4 atoms, 2,646 k-points, 5 steps) to 2.6 min (8 atoms, 1,568 k-points, 5 steps) on 16 vCPUs, summing to 6.9 min.", "r²SCAN+rVV10 single point (16 atoms, 400 k-points, spin-polarised, light settings): 2.6 min on 16 vCPUs (Intel Xeon).", "r²SCAN+rVV10 single point with band energies, 3 runs (4 atoms, 3,136 k-points, spin-polarised): from 9 s (bands at 32 k-points) to 30 s (bands at 26 k-points) on 16 vCPUs, summing to 52 s.", "r²SCAN+rVV10 single point with density of states (4 atoms, 1,728 k-points, spin-polarised): 10 s on 16 vCPUs (AMD EPYC).", "r²SCAN+rVV10+SOC single point with density of states (4 atoms, 1,728 k-points): 33 s on 16 vCPUs (Intel Xeon).", "Together these used 3.4 vCPU-hours."]}}